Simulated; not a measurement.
{"series": "Exchange of I in GeI4 with a co-reactant, in the gas", "what_changes": "the co-reactant", "about": "These values are gathered from the members' own records, and the series may have further members that aren't given here. A pair of members is compared in the methods that have both. The methods disagree on it if two put it in opposite orders, each by more than any stated margin, and it's otherwise too close to tell if one is within that margin. Signs are counted likewise. A percentage is null where the mean size is within the margin. Agreement between methods doesn't show that they're right.", "quantities": [{"quantity": "the reaction's enthalpy at 298 K, in kJ/mol", "methods_and_checks": ["Single points, in Gaussian bases, on PBE0-D3(BJ) structures, with shared vibrational and spin–orbit terms. CCSD(T) is in a triple-zeta basis, with MP2's correction to quadruple zeta. A member may never have been made. The check that follows covers only the members that are marked as within it. On 30 measured exchange enthalpies (nearly all the mean, per ligand, of replacing all of a centre's halides, methyls or hydrides with HF or water), ωB97M-V is off by a mean of 5 kJ/mol (11%), and passes the marks that were set beforehand."], "members": [{"member": "HF, which leaves F on the centre and gives H–I", "note": "It's within the check.", "ωB97M-V": 19.5, "PBE0-D3(BJ)": 33.4, "r²SCAN-D4": 15.7, "ωB97M(2)": 24.0, "CCSD(T)": 28.9}, {"member": "NH3, which leaves NH2 on the centre and gives H–I", "ωB97M-V": 59.4, "PBE0-D3(BJ)": 67.5, "r²SCAN-D4": 60.7, "ωB97M(2)": 62.0, "CCSD(T)": 59.9}, {"member": "H2O, which leaves OH on the centre and gives H–I", "ωB97M-V": 44.7, "PBE0-D3(BJ)": 55.5, "r²SCAN-D4": 42.3, "ωB97M(2)": 47.0, "CCSD(T)": 47.9}, {"member": "H2S, which leaves SH on the centre and gives H–I", "ωB97M-V": 30.2, "PBE0-D3(BJ)": 31.6, "r²SCAN-D4": 29.6, "ωB97M(2)": 32.6, "CCSD(T)": 31.3}], "agreement": {"margin": 4.0, "all methods": {"on_each_member's_sign": {"agree": 4, "disagree": 0}, "on_each_pair's_order": {"agree": 5, "disagree": 0, "too_close_to_tell": 1}}, "PBE0-D3(BJ) against ωB97M-V": {"on_each_member's_sign": {"agree": 4, "disagree": 0}, "on_each_pair's_order": {"agree": 5, "disagree": 0, "too_close_to_tell": 1}, "mean_difference": 8.55, "mean_absolute_difference_as_percent_of_the_mean_size": 22.2, "mean_absolute_difference_in_changes_between_members_as_percent_of_their_mean_size": 30.0}, "r²SCAN-D4 against ωB97M-V": {"on_each_member's_sign": {"agree": 4, "disagree": 0}, "on_each_pair's_order": {"agree": 6, "disagree": 0}, "mean_difference": -1.38, "mean_absolute_difference_as_percent_of_the_mean_size": 5.3, "mean_absolute_difference_in_changes_between_members_as_percent_of_their_mean_size": 12.7}, "ωB97M(2) against ωB97M-V": {"on_each_member's_sign": {"agree": 4, "disagree": 0}, "on_each_pair's_order": {"agree": 6, "disagree": 0}, "mean_difference": 2.95, "mean_absolute_difference_as_percent_of_the_mean_size": 7.7, "mean_absolute_difference_in_changes_between_members_as_percent_of_their_mean_size": 5.1}, "CCSD(T) against ωB97M-V": {"on_each_member's_sign": {"agree": 4, "disagree": 0}, "on_each_pair's_order": {"agree": 5, "disagree": 0, "too_close_to_tell": 1}, "mean_difference": 3.55, "mean_absolute_difference_as_percent_of_the_mean_size": 9.2, "mean_absolute_difference_in_changes_between_members_as_percent_of_their_mean_size": 21.5}}}, {"quantity": "the saddle point's enthalpy over the separate reactants at 298 K, in kJ/mol", "methods_and_checks": ["Single points, in Gaussian bases, on PBE0-D3(BJ) structures, with shared vibrational and spin–orbit terms. CCSD(T) is in a triple-zeta basis, with MP2's correction to quadruple zeta. A member may never have been made. The check that follows covers only the members that are marked as within it. A check on 9 measured activation energies (of β-hydride elimination from alkyls of B, Al and Ga, and of the decay of SiH4, Si2H6 and GeH4) missed its marks, as only 5 gave a saddle in PBE0. With ωB97M-V added for such saddles, 9 of the same cases give one, and ωB97M-V is off by a mean of 10 kJ/mol (6.3%), and most on Si2H6, whose saddle lies under its products. Its changes between like molecules are 83% off, and too few are clear for a verdict. Any complex of the two reactants isn't calculated here. Where a Lewis acid meets a base such as NH3 or H2O, the barrier from their complex can be higher by 100 kJ/mol or more."], "members": [{"member": "HF, which leaves F on the centre and gives H–I", "ωB97M-V": 122.3, "PBE0-D3(BJ)": 118.9, "r²SCAN-D4": 105.8, "ωB97M(2)": 130.2, "CCSD(T)": 137.0}, {"member": "H2O, which leaves OH on the centre and gives H–I", "ωB97M-V": 98.9, "PBE0-D3(BJ)": 95.9, "r²SCAN-D4": 90.5, "ωB97M(2)": 103.3, "CCSD(T)": 108.3}, {"member": "H2S, which leaves SH on the centre and gives H–I", "ωB97M-V": 136.7, "PBE0-D3(BJ)": 110.5, "r²SCAN-D4": 111.8, "ωB97M(2)": 138.9, "CCSD(T)": 137.6}], "agreement": {"margin": 4.0, "all methods": {"on_each_member's_sign": {"agree": 3, "disagree": 0}, "on_each_pair's_order": {"agree": 2, "disagree": 1}}, "PBE0-D3(BJ) against ωB97M-V": {"on_each_member's_sign": {"agree": 3, "disagree": 0}, "on_each_pair's_order": {"agree": 2, "disagree": 1}, "mean_difference": -10.9, "mean_absolute_difference_as_percent_of_the_mean_size": 9.1, "mean_absolute_difference_in_changes_between_members_as_percent_of_their_mean_size": 61.4}, "r²SCAN-D4 against ωB97M-V": {"on_each_member's_sign": {"agree": 3, "disagree": 0}, "on_each_pair's_order": {"agree": 3, "disagree": 0}, "mean_difference": -16.6, "mean_absolute_difference_as_percent_of_the_mean_size": 13.9, "mean_absolute_difference_in_changes_between_members_as_percent_of_their_mean_size": 43.7}, "ωB97M(2) against ωB97M-V": {"on_each_member's_sign": {"agree": 3, "disagree": 0}, "on_each_pair's_order": {"agree": 3, "disagree": 0}, "mean_difference": 4.83, "mean_absolute_difference_as_percent_of_the_mean_size": 4.1, "mean_absolute_difference_in_changes_between_members_as_percent_of_their_mean_size": 15.1}, "CCSD(T) against ωB97M-V": {"on_each_member's_sign": {"agree": 3, "disagree": 0}, "on_each_pair's_order": {"agree": 2, "disagree": 0, "too_close_to_tell": 1}, "mean_difference": 8.33, "mean_absolute_difference_as_percent_of_the_mean_size": 7.0, "mean_absolute_difference_in_changes_between_members_as_percent_of_their_mean_size": 36.5}}}]}